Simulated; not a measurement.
{"formula": "SrCa4Rh2", "space_group": "Ima2", "property": "plasma frequency and Fermi velocity", "method": {"name": "r²SCAN", "program": "The DFT code and BoltzTraP2 26.3.1", "known_error": "In our tests on 28 metals, its plasma frequencies missed the measured ones by 13% in the median and were mostly too high, most of all in the magnets Fe and FeSn, at 1.7 and 2.6 times the measured."}, "notes": ["BoltzTraP2 interpolated the bands from 598 irreducible k-points. The sums over the Fermi surface are at 300 K, without spin–orbit coupling. The plasma frequency is Drude's, unscreened. All electrons are taken to have one mean free path λ, which isn't calculated. Correlations that make electrons heavier are left out."], "values": {"plasma_frequency_eV": 2.83, "rms_fermi_velocity_1e5_m_per_s": 4.27, "resistivity_times_mean_free_path_1e-16_ohm_m2": 27.6, "lowest_plasma_frequency_eV": 2.42, "highest_plasma_frequency_eV": 3.31, "resistivity_times_mean_free_path_along_best_axis_1e-16_ohm_m2": 20.2, "resistivity_times_mean_free_path_along_worst_axis_1e-16_ohm_m2": 36.4}, "structure": {"cell": {"a": 8.061, "b": 16.76, "c": 6.502}, "sites": [["Sr", "4b", 0.25, 0.1087, 0], ["Ca", "4b", 0.25, 0.5074, -0.0079], ["Ca", "4b", 0.25, 0.612, 0.5076], ["Ca", "8c", 0.0074, 0.6826, 0.9603], ["Rh", "4a", 0, 0, 0.2075], ["Rh", "4b", 0.25, 0.7423, 0.2227]], "relaxed_in": "r²SCAN", "starting_structure": "a calculated one from the Alexandria database"}, "ground_state": {"method": "r²SCAN", "program": "dft", "energy_above_hull_meV_per_atom": 86, "magnetic_order": "none"}, "notes_on_the_results": {"notes": ["The plasma frequency is 3.31 eV along c, 2.68 along a and 2.42 along b, with a root mean square of 2.83. On their own k-mesh, these sums have 0.53 states per eV and atom at the Fermi level.", "The resistivity times λ is 20.2 × 10⁻¹⁶ Ω m² along c, 31.4 along a and 36.4 along b, with a harmonic mean of 27.6."]}, "run_times": {"this_property": ["r²SCAN single point with band energies, 7 runs (14 atoms, 120 k-points): from 12 s (bands at 34 k-points) to 2.4 min (bands at 320 k-points) on 16 vCPUs, summing to 6.6 min.", "BoltzTraP2, band interpolation and Boltzmann transport, 4 runs (14 atoms, 7 bands): from 2 s (34 irreducible k-points) to 4 s (598 irreducible k-points) on 4 vCPUs (Intel Xeon), summing to 11 s.", "Together these used 1.8 vCPU-hours."]}}